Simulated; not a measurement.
{"formula": "VNi4Zn", "space_group": "C2/m", "property": "optical response and colour of a metal", "method": {"name": "r²SCAN", "program": "dft", "known_error": "In our tests on 21 metals, its reflectance near 633 nm missed the measured one by 4 percentage points in the median, but by 19 to 28 in copper, TiN and AuAl₂, and in an earlier test by 38 in VN."}, "notes": ["The spectrum is that of independent particles, without local fields or spin–orbit coupling. The free electrons' damping isn't calculated, but taken as 0.1 eV. The transitions between bands are smeared by 0.1 eV, and their lifetimes, which would smooth peaks and dips, are left out.", "A reflectance is a flat surface's at normal incidence, and the colour is that of its mirror reflection in daylight. They and ε are means over polarisations. The film is free-standing and has that mean ε, and the sunlight is AM1.5G. The sphere is far smaller than the wavelength, and a value for a range is a mean over photon energy.", "The lowest plasmon is taken as the first energy at which ε₁ rises through zero with an ε₂ under 2, or under 5 if that zero is sharp. The strongest peak of energy loss can lie far higher. Over 8 eV ε₁ often grazes zero, so the plasmon can be many eV wide, and another zero could have counted. Its energy hasn't been tested against measurement."], "structure": {"cell": {"a": 8.379, "b": 2.513, "c": 7.005, "beta": 114.87}, "sites": [["V", "2a", 0, 0, 0], ["Ni", "4i", 0.3287, 0, 0.1641], ["Ni", "4i", 0.3336, 0, 0.6668], ["Zn", "2c", 0, 0, 0.5]], "relaxed_in": "r²SCAN", "starting_structure": "a calculated one from the Alexandria database"}, "values": {"unscreened_plasma_energy_of_free_electrons_eV": 4.35, "least_unscreened_plasma_energy_over_polarisations_eV": 3.29, "polarisation_of_plasmon_and_onset": "in the direction in which the crystal conducts best", "lowest_plasmon_eV": 12.65, "interband_onset_eV": null, "reflectance_percent": {"450 nm": 66, "550 nm": 67, "633 nm": 67, "650 nm": 67}, "permittivity_at_633_nm": {"ε1": -8.5, "ε2": 34}, "interband_ε2": {"0.5 eV": 95, "0.75 eV": 65, "1 eV": 49, "1.25 eV": 41, "1.5 eV": 37, "2 eV": 33, "3 eV": 13, "5 eV": 7.3}, "plasmonic_quality_−ε1/ε2_at_633_nm": 0.25, "colour_CIELAB": {"L*": 85, "a*": -1, "b*": 1, "C*": 1}, "sunlight_absorbed_by_an_opaque_piece_percent": 32, "daylight_through_a_10_nm_film_percent": 13, "width_of_hyperbolic_range_eV": 0.0, "absorption_of_a_small_sphere_in_water_um2_per_um3": {"400 to 700 nm": 12, "700 to 1350 nm": 3.4}, "mean_interband_ε2_from_800_to_2500_nm": 54}, "ground_state": {"method": "r²SCAN", "program": "dft", "energy_above_hull_meV_per_atom": 91, "magnetic_order": "none"}, "notes_on_the_results": {"notes": ["The free electrons' plasma energy is 4.35 eV (5.7 along b, 3.7 at 8° from c and 3.3 nearly perpendicular to the bc plane). The plasmon is given for light polarised in the direction in which the crystal conducts best. With the transitions between bands, the lowest plasmon lies at 12.65 eV, where that polarisation's ε₁ rises through zero and ε₂, with the free electrons' part, is 1.6.", "For light polarised in the direction in which the crystal conducts best, the ε₂ of the transitions between bands is already over 1 at 0.3 eV, the lowest energy that is looked at, so no onset is given. A clear window, in which it stays under 1 just above the plasmon, is looked for only where the plasmon lies under 5 eV.", "At 633 nm, depending on the polarisation, the reflectance runs from 65 to 68%, a contrast of 3 points.", "The absorption of a small sphere of it in water has no strong, clear peak between 0.5 and 5 eV, but rises to 74 μm² per μm³ by 5 eV. The sphere's plasmon needs ε₁ near −3.5 and a small ε₂.", "From 0.64 eV to 1.88 eV, ε₁ is negative for one polarisation and positive for another. But to count as hyperbolic it has to be larger in size than ε₂ in both, and no such range is 0.05 eV wide. Within that stretch it comes nearest at 1.48 eV, where ε is −12 + 32i along b and 14 + 38i at 14° from a."]}, "run_times": {"this_property": ["r²SCAN single point with independent-particle optics (6 atoms, 972 k-points, 99 bands, k·p interpolation between the k-points): 1.9 min on 4 vCPUs (AMD EPYC)."]}}